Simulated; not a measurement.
{"formula": "Nd4GaSbS9", "space_group": "Aea2", "property": "band gap", "method": {"name": "HSE06, without phonons or spin–orbit coupling, but for the values that name the coupling", "program": "our DFT code", "known_error": "In our tests on six semiconductors with 4f electrons in the core, HSE06's gap was narrower than the measured one, mostly an edge of absorption, by 0.35 eV on average and by up to 0.6."}, "notes": ["HSE06's band edges were sought on its k-mesh, at points where the ground state's bands lie at or near their edges, and where its own levels pointed to a narrower gap. So a place that symmetry doesn't fix is usually taken from those bands, and is only rough.", "Real 4f levels can lie within the gap, and absorb light below it.", "Coordinates of k are in the reciprocal axes of the conventional cell.", "The remaining notes are on the crystal's structure and ground state.", "Nd is calculated as trivalent, with its 4f electrons held in the core, so their moment and levels are left out. Its PAW file is pslibrary's, regenerated with an added f projector that was set by agreement with VASP.", "The ground state's values with spin–orbit coupling are our DFT code's without it, plus the changes that VASP finds in r²SCAN, since our DFT code can't add it with our PAW files that hold 4f electrons in the core."], "structure": {"cell": {"a": 13.83, "b": 14.256, "c": 14.488}, "sites": [["Nd", "8b", 0.1001, 0.173, 0], ["Nd", "8b", 0.1043, 0.1111, 0.4479], ["Nd", "8b", 0.1822, 0.1663, 0.7171], ["Nd", "8b", 0.1857, 0.3914, 0.4892], ["Ga", "8b", 0.0924, 0.3961, 0.2268], ["Sb", "8b", 0.1138, 0.4232, 0.763], ["S", "4a", 0, 0, 0.0058], ["S", "4a", 0, 0, 0.6395], ["S", "8b", 0.0049, 0.1914, 0.8204], ["S", "8b", 0.0693, 0.2529, 0.5749], ["S", "8b", 0.0798, 0.0917, 0.251], ["S", "8b", 0.1004, 0.4097, 0.932], ["S", "8b", 0.1878, 0.3045, 0.1329], ["S", "8b", 0.1998, 0.4857, 0.3113], ["S", "8b", 0.2463, 0.2336, 0.3842], ["S", "8b", 0.2521, 0.0582, 0.5693]], "relaxed_in": "r²SCAN", "starting_structure": "a measured one from the Crystallography Open Database"}, "values": {"band_gap_eV": 3.04, "gap_type": "indirect", "valence_top_at": "near k = (0.33, 0, 0)", "conduction_bottom_at": "Γ", "least_direct_gap_eV": 3.1, "least_direct_gap_at": "near k = (0.33, 0, 0)", "band_gap_with_spin_orbit_eV": 3.0, "least_direct_gap_with_spin_orbit_eV": 3.05}, "ground_state": {"method": "r²SCAN", "program": "our DFT code", "energy_above_hull_meV_per_atom": 0, "band_gap_eV": 2.54, "band_gap_with_spin_orbit_eV": 2.51, "magnetic_order_without_4f_moments": "none"}, "notes_on_the_results": {"notes": ["At their nearest, the two edges' k-points lie 0.15 Å⁻¹ apart.", "The gap with spin–orbit coupling is HSE06's, less the 0.04 eV that the coupling takes from the gap in VASP's r²SCAN on this structure. That is only an estimate. The least direct gap with it is estimated in the same way. The coupling can't be added in our DFT code, since our PAW files with 4f electrons in the core are only scalar-relativistic."]}, "run_times": {"this_property": ["Our DFT code, HSE06 single point with band energies (60 atoms, 4 k-points, bands at 5 k-points): 33 min on 32 vCPUs (Intel Xeon)."]}}